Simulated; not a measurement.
{"formula": "C6H3Cl2OTl", "space_group": "P2_1/c", "property": "orbital make-up of the electronic states", "method": {"name": "r²SCAN+rVV10, with Löwdin's projections of the states", "program": "our DFT code", "known_error": "In our tests on 61 crystals, our DFT code and VASP agreed within 0.05 eV on a centre and 1 point on a share nine times in ten, but another choice of orbitals often changes a share by 10 to 60% of itself, and typically moves a centre by 0.1 eV, or by 0.3 for an early metal's d and 0.7 for a metal's p."}, "notes": ["Our DFT code projects the states on free atoms' orbitals, made orthogonal by Löwdin's method, and our own script averages over energy, so counts and shares are approximate.", "A shell's centre is the mean energy of the middle 80% of its filled states, over all its element's atoms, and its marks are the means around their 10% and 90% points. Its count includes its share of the bonds, so a formally empty shell has one too.", "Energies are from the valence-band top, and states are counted down to −12 eV, or −17 for Tl 6s. A shell may have gaps between its marks, so its centre is a mean and needn't be a level. Weight in a distant band can pull a mark far out, and the centre too.", "The shares of the highest filled and the lowest empty state are means over any states that are degenerate with them. Those within 0.3 eV can differ, since a flatter band nearby can outweigh that state.", "The rest of the states lies in shells that aren't named, such as most elements' outer s, or in no orbital, as between the atoms.", "These states are calculated without spin–orbit coupling, which would split Tl 6p.", "The remaining notes are on the crystal's structure and ground state.", "The gap in r²SCAN+rVV10 is typically 20 to 30% too narrow, by our tests.", "With spin–orbit coupling a gap in r²SCAN+rVV10 is usually too narrow, so it needn't be nearer the real one than the gap without."], "caution": "Some of these results are doubtful; see the notes after them.", "structure": {"cell": {"a": 3.808, "b": 19.86, "c": 9.657, "beta": 94.3}, "sites": [["Tl", "4e", 0.24, 0.0747, 0.0988], ["H", "4e", 0.1439, 0.6797, 0.5725], ["H", "4e", 0.2098, 0.1124, 0.4858], ["H", "4e", 0.4064, 0.2311, 0.5197], ["C", "4e", 0.2848, 0.6643, 0.6691], ["C", "4e", 0.3582, 0.7107, 0.7741], ["C", "4e", 0.3549, 0.1275, 0.5816], ["C", "4e", 0.3863, 0.5963, 0.6866], ["C", "4e", 0.4293, 0.0803, 0.6851], ["C", "4e", 0.4622, 0.194, 0.6004], ["O", "4e", 0.3197, 0.5519, 0.5871], ["Cl", "4e", 0.2097, 0.7068, 0.2471], ["Cl", "4e", 0.282, 0.5021, 0.1583]], "relaxed_in": "r²SCAN+rVV10", "starting_structure": "a measured one from the Crystallography Open Database"}, "values": {"filled_shells": {"Tl 6s": {"electrons_per_atom": 1.9, "centre_eV": -3.59, "lower_mark_eV": -6.7, "upper_mark_eV": -1.1}, "Tl 6p": {"electrons_per_atom": 0.6, "centre_eV": -3.8, "lower_mark_eV": -7.7, "upper_mark_eV": -0.7}, "H 1s": {"electrons_per_atom": 0.7, "centre_eV": -6.37, "lower_mark_eV": -10.3, "upper_mark_eV": -4.2}, "C 2p": {"electrons_per_atom": 2.7, "centre_eV": -5.28, "lower_mark_eV": -9.7, "upper_mark_eV": -0.9}, "O 2p": {"electrons_per_atom": 4.7, "centre_eV": -3.75, "lower_mark_eV": -7.7, "upper_mark_eV": -0.6}, "Cl 3p": {"electrons_per_atom": 5.0, "centre_eV": -3.89, "lower_mark_eV": -7.1, "upper_mark_eV": -2.0}}, "shares_within_0.3_eV_of_the_valence_band_top_percent": {"C 2p": 58, "O 2p": 25, "Cl 3p": 10, "Tl 6s": 3, "Tl 6p": 3, "the rest": 1}, "shares_within_0.3_eV_of_the_conduction_band_bottom_percent": {"Tl 6p": 47, "C 2p": 32, "Cl 3p": 4, "O 2p": 2, "H 1s": 1, "Tl 6s": 1, "the rest": 13}, "shares_of_the_highest_filled_state_percent": {"C 2p": 63, "O 2p": 26, "Cl 3p": 7, "Tl 6p": 2, "Tl 6s": 1, "the rest": 1}, "shares_of_the_lowest_empty_state_percent": {"Tl 6p": 53, "C 2p": 28, "Cl 3p": 3, "O 2p": 2, "H 1s": 1, "the rest": 13}}, "ground_state": {"method": "r²SCAN+rVV10", "program": "our DFT code", "energy_above_hull_meV_per_atom": 339, "magnetic_order": "none"}, "notes_on_the_results": {"notes": ["What a shell has below the lowest energy that is counted, as in the 2s bands of N, O and F, is left out, so its count can be short. That limit may run through a band here, so the marks and centres of H 1s may depend on it."]}, "run_times": {"this_property": ["Our DFT code, r²SCAN+rVV10 single point with density of states (52 atoms, 63 k-points, 270-point k-mesh for the density of states): 2.3 min on 16 vCPUs (AMD EPYC)."]}}